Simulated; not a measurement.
{"fragment": "HCOO", "formula": "CHO2", "covered_by": "C2H5*, 5 in the cell, or 4.9 a nm²", "face": "Ru(0001)", "about": "Part of a network of reactions for the thermal atomic layer deposition of Ru on itself. The slab was cut from the crystal at rev-vdW-DF2's lattice (a = 2.711, c = 4.276 Å), and is 6.4 Å thick, with its lowest 50% of atoms held. In rev-vdW-DF2's tests of this slab with Cl, CO and an adatom, a finer k-mesh than the energies' moved an energy of adsorption by up to 0.01 eV (0.5%), a wider cell (where the site was the same) by 0.01 eV (0.6%), and more held layers by 0.07 eV (3.3%), where the percentages are of those energies' mean size.", "method": "Plane-wave PAW DFT in our DFT code. rev-vdW-DF2 made the structures and vibrations, from starts that learned potentials proposed, and r²SCAN+rVV10, optB88-vdW and RPBE are single points on those structures. optB88-vdW is close kin to rev-vdW-DF2, so their agreement shows little. RPBE has no dispersion, so it binds large fragments too weakly, to the slab and to each other. A star marks what is adsorbed. Energies are electronic, with no zero-point energy unless they say so. PET-MAD ran with D3 dispersion. The slab is Ru64, with its lowest 32 atoms held, in a cell of 1.02 nm² by 22.5 Å, with a dipole correction. Its k-mesh is 2×2 shifted for structures and 3×3 shifted for energies, which are extrapolated from a Gaussian smearing of 0.2 eV. Each energy had a search for lower electronic states. rev-vdW-DF2's also tested for a magnet, and the other methods have spin only where it found one. In a bond or a structure the slab's atoms are marked (s) and the layer's (l), and z is from the slab's highest atom under the layer alone. Atoms count as bonded within 1.22 times the sum of their covalent radii plus 0.1 Å, and hollows of different stacking aren't told apart. Wavenumbers are with the slab held still, so by the reduced mass the stretch of a bond to one of its atoms is too low, by up to about half where that atom is much the lighter. The layer is held still too, so the stretch of a heavy atom's bond to one of its light atoms can be several times too low. The layer's copies are spectators, and whatever the equation names is added to them. Every structure has that same count, which stay whole on the slab but are arranged anew, and its energy is taken against the layer alone, as its own search arranged it, which needn't be the lowest way. What is added can squeeze the spectators into the rest of a small cell, which can cost more than on a wide face at this coverage. Only a metal atom that is added, bare or in a complex, may bond to spectators, and not if one of its ligands is their like. Any other bond to one counts as another species, and so as another step. Whether such a layer would form, or last at a process's temperature, isn't tested here.", "the_layer_alone_in_rev-vdW-DF2": {"copies_by_their_bonds": {"C to 3 Ru; H to 1 Ru": 2, "C to 2 Ru": 1, "C to 3 Ru; H to 1 Ru (×2)": 1, "C to 1 Ru": 1}}, "known_errors": ["Against 9 binding energies of H, O and small molecules on Ru, Rh and Ir, derived from measurements, the mean absolute error was 0.33 eV (29% of the mean size) in rev-vdW-DF2, 0.49 (43%) in r²SCAN+rVV10, 0.33 (29%) in optB88-vdW and 0.29 (25%) in RPBE. In rev-vdW-DF2, all of them were too strong. RPBE's error is mostly that of NH₃ and two alkanes, which it binds too weakly or not at all. In rev-vdW-DF2, 7 differences between them of over 0.2 eV (0.61 on average) were 25% off, and 100% had the right sign. So rev-vdW-DF2 missed our pass mark (0.2 eV and 25%, with differences under 50% off and 85% right in sign). Trends between faces are barely tested. No measured case had a halogen, a precursor or a large ligand, or was on Mo or a compound.", "That check is of clean faces. Among spectators only two values were checked, water's binding among O on Ru and CO's barrier to burning among O on Rh (with 0.44 of a layer, against the measured 0.5), and the mean absolute error was 0.18 eV (20% of the mean size) in rev-vdW-DF2, 0.33 (37%) in r²SCAN+rVV10, 0.18 (21%) in optB88-vdW and 0.27 (30%) in RPBE. These are too few for a pass.", "A lower arrangement may exist. A fragment that is no step's reactant has seldom had such a start.", "Of 161 random states and tops on covered faces, a search twice as long from another seed found one lower by over 0.1 eV for 29 (18%), by 1.12 eV at most, and only a higher one for 25. It found one for 1 of the 2 that had none.", "In 14 random cases with no spin in the narrower cells, VASP's r²SCAN+rVV10 gave the saddles' heights over their two ends within 0.008 eV of this program's on average (1.0% of their mean size), and 0.04 eV at worst."], "search": "The learned potential PET-MAD relaxed 72 starts, and then 32 changes to the lowest. Some were set aside, as a spectator broke up (2 starts). Another learned potential relaxed the lowest again. DFT relaxed 4 of the proposed structures.", "reaction": "2 H2O(g) + CH4(g) → HCOO* + 3.5 H2(g)", "its_energy_eV": {"covered": {"rev-vdW-DF2": 0.48, "r²SCAN+rVV10": 0.49, "optB88-vdW": 0.33, "RPBE": 1.76, "range": "1.43 eV, 187% of their mean size (0.16 eV without RPBE)", "signs": "agree"}, "clean": {"rev-vdW-DF2": 0.67, "r²SCAN+rVV10": 0.73, "optB88-vdW": 0.54, "RPBE": 1.57}}, "rise_from_the_clean_face_eV": {"rev-vdW-DF2": -0.19, "r²SCAN+rVV10": -0.24, "optB88-vdW": -0.2, "RPBE": 0.19, "range": "0.43 eV, 210% of their mean size (0.05 eV without RPBE)", "signs": "differ, but only by RPBE's"}, "in_rev-vdW-DF2": {"bonded": "O to 1 Ru (×2)", "bonded_on_the_clean_face": "O to 1 Ru (×2)", "bonds_to_the_slab_Å": {"O1–Ru(s)": [2.14], "O4–Ru(s)": [2.14]}, "own_bonds_Å": {"O1–C2": 1.27, "C2–H3": 1.11, "C2–O4": 1.27}, "bader_charge_e": -0.66, "bader_charges_e": {"O1": -1.13, "C2": 1.56, "H3": 0.05, "O4": -1.13}, "work_function_eV": {"the_layer_alone": 3.69, "with_it": 3.6}, "wavenumbers_cm-1": "129 145 171 289 318 327 742 948 1292 1326 1508 2900", "to_the_nearest_spectators_Å": ["O1–H(l) 2.43", "O4–H(l) 2.43", "O4–H(l) 2.65"], "structure_Å": "O1 0.00 0.00 2.10; C2 -1.13 -0.10 2.66; H3 -1.13 -0.11 3.77; O4 -2.27 -0.17 2.11; Ru(s) 0.22 -0.07 -0.02; Ru(s) -2.48 -0.09 -0.03; H(l) 1.43 -1.74 3.02; H(l) -3.54 1.64 3.10; H(l) -4.59 -1.13 2.93"}, "run_times": ["a search for a fragment's layers with the learned potential PET-MAD (141 atoms): 2,943 s on 16 vCPUs (AMD EPYC).", "anneals by molecular dynamics, and relaxations with a learned potential, and not DFT (99 atoms): 108 s on one shared H100.", "relaxations with a learned potential, and not DFT, 2 runs (99 to 103 atoms): 2 to 3 s each on one shared H100.", "rev-vdW-DF2 relaxation of a slab in our DFT code, 9 runs (99 to 103 atoms): 83 to 169 s each on 16 vCPUs (AMD EPYC, Intel Xeon).", "rev-vdW-DF2 single point on a slab in our DFT code, with a search for lower electronic states, 4 runs (99 to 103 atoms): 37 to 452 s each on 16 vCPUs (AMD EPYC, Intel Xeon).", "a search for a fragment's poses with the learned potential PET-MAD (68 atoms): 210 s on 16 vCPUs (AMD EPYC).", "a search for a fragment's poses among spectators with the learned potential PET-MAD (103 atoms): 582 s on 16 vCPUs (AMD EPYC).", "r²SCAN+rVV10 single point on a slab in our DFT code, with a search for lower electronic states, 2 runs (99 to 103 atoms): 126 to 472 s each on 16 vCPUs (AMD EPYC, Intel Xeon).", "optB88-vdW single point on a slab in our DFT code, with a search for lower electronic states, 2 runs (99 to 103 atoms): 96 to 196 s each on 16 vCPUs (Intel Xeon).", "RPBE single point on a slab in our DFT code, with a search for lower electronic states, 2 runs (99 to 103 atoms): 37 to 62 s each on 16 vCPUs (AMD EPYC, Intel Xeon).", "rev-vdW-DF2 force constants of an adsorbate by finite differences in our DFT code (103 atoms): 648 s on 16 vCPUs (Intel Xeon)."]}